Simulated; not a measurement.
{"formula": "Ba6BiTe2I3", "space_group": "C2/m", "property": "orbital make-up of the electronic states", "method": {"name": "r²SCAN+rVV10, with Löwdin's projections of the states", "program": "our DFT code", "known_error": "In our tests on 61 crystals, our DFT code and VASP agreed within 0.05 eV on a centre and 1 point on a share nine times in ten, but another choice of orbitals often changes a share by 10 to 60% of itself, and typically moves a centre by 0.1 eV, or by 0.3 for an early metal's d and 0.7 for a metal's p."}, "notes": ["Our DFT code projects the states on free atoms' orbitals, made orthogonal by Löwdin's method, and our own script averages over energy, so counts and shares are approximate.", "A shell's centre is the mean energy of the middle 80% of its filled states, over all its element's atoms, and its marks are the means around their 10% and 90% points. Its count includes its share of the bonds, so a formally empty shell has one too.", "Energies are from the Fermi level, and states are counted down to −17 eV. A shell may have gaps between its marks, so its centre is a mean and needn't be a level. Weight in a distant band can pull a mark far out, and the centre too.", "Densities of states are of both spins, and are converged to about 5%, except beside narrow peaks and in dips. Those at the Fermi level are averaged over about 0.1 eV, so beside a steep edge they take in its tail.", "The rest of the states lies in shells that aren't named, such as most elements' outer s, or in no orbital, as between the atoms. Most metals' empty p shells aren't projected on, so their neighbours' counts and shares take in part of that weight.", "The empty d shell of Ba is projected on for the shares, and not for the counts.", "The d shell of Ba is wide enough to take in part of the neighbours' states, so its weight at the Fermi level can be too high.", "These states are calculated without spin–orbit coupling, which would split Ba 5p, Bi 6p, I 5p and Te 5p."], "structure": {"cell": {"a": 8.648, "b": 14.976, "c": 8.533, "beta": 109.78}, "sites": [["Ba", "4i", 0.254, 0, 0.7668], ["Ba", "8j", 0.2432, 0.1659, 0.2321], ["Bi", "2a", 0, 0, 0], ["Te", "4g", 0, 0.3334, 0], ["I", "2d", 0, 0.5, 0.5], ["I", "4h", 0, 0.1674, 0.5]], "relaxed_in": "r²SCAN+rVV10", "starting_structure": "a calculated one from the Alexandria database"}, "values": {"filled_shells": {"Ba 5p": {"electrons_per_atom": 6.0, "centre_eV": -15.03, "lower_mark_eV": -15.4, "upper_mark_eV": -14.6}, "Bi 6s": {"electrons_per_atom": 1.8, "centre_eV": -10.53, "lower_mark_eV": -11.4, "upper_mark_eV": -10.5}, "Bi 6p": {"electrons_per_atom": 5.0, "centre_eV": -2.03, "lower_mark_eV": -2.6, "upper_mark_eV": -2.0}, "Te 5s": {"electrons_per_atom": 1.8, "centre_eV": -11.81, "lower_mark_eV": -13.1, "upper_mark_eV": -11.8}, "Te 5p": {"electrons_per_atom": 5.4, "centre_eV": -3.57, "lower_mark_eV": -3.9, "upper_mark_eV": -3.4}, "I 5p": {"electrons_per_atom": 5.7, "centre_eV": -5.54, "lower_mark_eV": -5.9, "upper_mark_eV": -5.3}}, "states_at_the_fermi_level_per_eV_per_atom": 0.38, "mean_states_per_eV_per_atom_in_ranges_from_the_fermi_level": {"−1.5 to 0 eV": 0.11, "−0.3 to 0 eV": 0.32, "0 to 0.3 eV": 0.5, "0 to 1.5 eV": 0.74}, "shares_at_the_fermi_level_percent": {"Ba 5d": 88, "I 5p": 2, "Te 5p": 1, "Bi 6p": 1, "the rest": 7}, "states_at_the_fermi_level_per_eV_per_atom_of_its_element": {"Ba 5d": 0.67, "Bi 6s": 0.001, "Bi 6p": 0.063, "Te 5s": 0.001, "Te 5p": 0.033, "I 5p": 0.031}}, "ground_state": {"method": "r²SCAN+rVV10", "program": "our DFT code", "energy_above_hull_meV_per_atom": 0, "magnetic_order": "none"}, "notes_on_the_results": {"notes": ["Within 1.5 eV of the Fermi level the density of states, per eV and atom and averaged over about 0.1 eV, is highest (1.05) at the upper end of that range. Unaveraged, it is under 0.002, as in a gap or a very light band, from about −1.90 to −0.75 eV."]}, "run_times": {"this_property": ["Our DFT code, r²SCAN+rVV10 single point with density of states, 2 runs (12 atoms, 5×5×5 k-mesh, 648-point k-mesh for the density of states): 1.8 to 2.1 min each on 16 vCPUs (Intel Xeon).", "Of these, the runs added for the analysis of the shells (methods run: r²SCAN+rVV10) used 29 vCPU-minutes.", "Of these, the runs added for the analysis of the Fermi level (methods run: r²SCAN+rVV10) used 34 vCPU-minutes.", "A calculation may also rest on runs that weren't added for it."]}}